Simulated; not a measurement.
{"formula": "Fe3P", "space_group": "I-4", "property": "the elastic constants, and the bulk, shear and Young's moduli", "method": {"name": "small strains, starting from the crystal as relaxed in rev-vdW-DF2", "program": "VASP 6.6.1", "run_in": "rev-vdW-DF2", "as_run": ["VASP strained the relaxed crystal, in rev-vdW-DF2."], "in_general": "The cell is strained slightly along each independent direction, its atoms are relaxed, and the elastic constants are read from the stresses, in the ground state's own method and magnetic order. The moduli are Hill's means for a dense polycrystal at 0 K. They say how a perfect crystal gives at first, and nothing of when it yields or breaks. Our DFT code, VASP or ABINIT gives the forces and stresses, and our own scripts fit the constants to them. Outside our DFT code they also relax the atoms, and they correct VASP's stress for its cutoff."}, "notes": ["VASP strained the relaxed crystal, in rev-vdW-DF2."], "values": {"bulk_modulus_in_GPa": null, "shear_modulus_in_GPa": null, "Young's_modulus_in_GPa": null}, "structure": {"cell": {"a": 8.984, "c": 4.35}, "sites": [["Fe", "8g", 0.0312, 0.1377, 0.2393], ["Fe", "8g", 0.078, 0.6059, 0.0174], ["Fe", "8g", 0.1702, 0.7203, 0.4912], ["P", "8g", 0.0449, 0.2095, 0.7434]], "relaxed_in": "rev-vdW-DF2", "starting_structure": "a calculated one from the Materials Project"}, "notes_on_the_results": {"notes": ["Stiffness: no result. A strained cell's calculation didn't finish."]}, "run_times": {"this_calculation": ["The learned potential PET-OMat, finite-difference Hessian to precondition DFT's relaxation, 3 runs (16 atoms): 13 to 16 s each on 4 vCPUs (AMD EPYC), summing to 44 s.", "VASP, rev-vdW-DF2 relaxation in a fixed cell for the elastic constants, 2 runs (16 atoms, 10×10×10 k-mesh, spin-polarised): 2.4 h (3 steps) and 2.8 h (4 steps) on 32 vCPUs.", "VASP, rev-vdW-DF2 relaxation in a fixed cell for the elastic constants, unfinished (16 atoms, 10×10×10 k-mesh, spin-polarised): 10 h on 32 vCPUs (Intel Xeon).", "Together these used 485 vCPU-hours."]}}